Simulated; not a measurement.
{"formula": "La2PdGa10", "space_group": "I4/mmm", "property": "orbital make-up of the electronic states", "method": {"name": "r²SCAN, with Löwdin's projections of the states", "program": "our DFT code", "known_error": "In our tests on 61 crystals, our DFT code and VASP agreed within 0.05 eV on a centre and 1 point on a share nine times in ten, but another choice of orbitals often changes a share by 10 to 60% of itself, and typically moves a centre by 0.1 eV, or by 0.3 for an early metal's d and 0.7 for a metal's p."}, "notes": ["Our DFT code projects the states on free atoms' orbitals, made orthogonal by Löwdin's method, and our own script averages over energy, so counts and shares are approximate.", "A shell's centre is the mean energy of the middle 80% of its filled states, over all its element's atoms, and its marks are the means around their 10% and 90% points. Its count includes its share of the bonds, so a formally empty shell has one too.", "Energies are from the Fermi level, and states are counted down to −12 eV, or −17 for La 5d, Ga 4s and Ga 4p. A shell may have gaps between its marks, so its centre is a mean and needn't be a level. Weight in a distant band can pull a mark far out, and the centre too.", "Densities of states are of both spins, and are converged to about 5%, except beside narrow peaks and in dips. Those at the Fermi level are averaged over about 0.1 eV, so beside a steep edge they take in its tail.", "The rest of the states lies in shells that aren't named, such as most elements' outer s, or in no orbital, as between the atoms. Most metals' empty p shells aren't projected on, so their neighbours' counts and shares take in part of that weight.", "The d shell of La is wide enough to take in part of the neighbours' states, so its weight in the filled states and at the Fermi level can be too high.", "The f shell of La is empty in the free atom, so its count is mixed in from other states, and its weight in the filled states and at the Fermi level depends much on the projection."], "values": {"filled_shells": {"La 5d": {"electrons_per_atom": 2.1, "centre_eV": -2.85, "lower_mark_eV": -7.7, "upper_mark_eV": -0.6}, "La 4f": {"electrons_per_atom": 0.2, "centre_eV": -1.45, "lower_mark_eV": -4.7, "upper_mark_eV": -0.2}, "Pd 4d": {"electrons_per_atom": 9.2, "centre_eV": -4.07, "lower_mark_eV": -5.7, "upper_mark_eV": -2.5}, "Ga 4s": {"electrons_per_atom": 1.0, "centre_eV": -6.91, "lower_mark_eV": -10.1, "upper_mark_eV": -2.4}, "Ga 4p": {"electrons_per_atom": 2.0, "centre_eV": -3.69, "lower_mark_eV": -8.4, "upper_mark_eV": -0.9}}, "states_at_the_fermi_level_per_eV_per_atom": 0.24, "mean_states_per_eV_per_atom_in_ranges_from_the_fermi_level": {"−1.5 to 0 eV": 0.32, "−0.3 to 0 eV": 0.22, "0 to 0.3 eV": 0.22, "0 to 1.5 eV": 0.49}, "shares_at_the_fermi_level_percent": {"Ga 4p": 49, "Ga 4s": 19, "La 5d": 18, "La 4f": 7, "Pd 4d": 3, "the rest": 4}, "states_at_the_fermi_level_per_eV_per_atom_of_its_element": {"La 5d": 0.28, "La 4f": 0.11, "Pd 4d": 0.095, "Ga 4s": 0.058, "Ga 4p": 0.15}}, "structure": {"cell": {"a": 4.416, "c": 26.056}, "sites": [["La", "4e", 0, 0, 0.1448], ["Pd", "2a", 0, 0, 0], ["Ga", "4d", 0, 0.5, 0.25], ["Ga", "4e", 0, 0, 0.3025], ["Ga", "4e", 0, 0, 0.3961], ["Ga", "8g", 0, 0.5, 0.0509]], "relaxed_in": "r²SCAN", "starting_structure": "a calculated one, made by putting other elements into a structure from the Materials Project or the Crystallography Open Database and relaxing it with the learned potential PET-OMat"}, "ground_state": {"method": "r²SCAN", "program": "our DFT code", "energy_above_hull_meV_per_atom": 0, "magnetic_order": "none"}, "notes_on_the_results": {"notes": ["Within 1.5 eV of the Fermi level the density of states, per eV and atom and averaged over about 0.1 eV, is highest (0.91) at the upper end of that range. Within 1.5 eV of the Fermi level it is lowest (0.22) at −0.05 eV."]}, "run_times": {"this_property": ["Our DFT code, r²SCAN single point with density of states (13 atoms, 8×8×8 k-mesh, 15×15×15 k-mesh for the density of states): 51 s on 16 vCPUs (AMD EPYC)."]}}